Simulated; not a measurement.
{"property": "how strain changes a point defect's energies", "host": "fluorite-type NiSi2", "formula": "NiSi2", "defect": "Sn on a site of Si", "symbol": "Sn_Si", "method": "Plane-wave PAW DFT, in a supercell of 96 sites with 6×6×6 k-points, Methfessel–Paxton smearing of 0.2 eV and the defect's own symmetry, at 0 K and without vibrations, dispersion or spin–orbit coupling. It started on that site and was rattled and relaxed, and no other site was searched. PBEsol relaxed the atoms to 0.005 eV/Å without strain, and to 0.01 at each strain of the series. r²SCAN and RPBE each moved the atoms again, without strain. Each method has its own lattice and elastic constants, and its cutoff's middle is 390 eV in PBEsol, 570 eV in r²SCAN and 390 eV in RPBE. Each relaxed cell was searched for lower electronic states of that symmetry. A strained one starts from the unstrained structure and magnetic order, so another form may come lower under strain. Dipoles come from the stress less the perfect supercell's, averaged over the defect's own symmetry.", "known_error": "On about 4×4×4 k-points the main method (PBEsol, or RPBE in Fe, Co and Ni) missed 63 measured volumes of solutes and vacancies in elemental metals by just over 25% of their mean size on average, with every clear sign right, which narrowly fails a mark that was set beforehand. It was worst in iron and for both vacancies that were checked, whose contractions came out about twice the measured ones. No compound was checked. The series' departures from straight lines depend on the k-mesh, and are unsure.", "definitions": "Strain and stress are positive in tension. The conventional cell's a lies along x and its b in the plane of x and y, and tensors are listed as xx, yy, zz, yz, xz and xy. The elastic dipole is minus the formation energy's slope in the strain, with the atoms' chemical potentials fixed. The relaxation volume is that energy's slope in the pressure, where 1 Å³ is 6.24 meV/GPa. It's the crystal's change of volume at a fixed number of sites. An atom's listed neighbours are only its nearest, and may leave out bonds that are over about a tenth longer. Under biaxial strain the crystal is a film on the named plane with a free face, and under uniaxial stress a bar along the named direction with free sides, both by linear elasticity.", "notes": [], "host_crystal": {"space_group": "Fm-3m", "a_b_c_Å": {"PBEsol": [5.39, 5.39, 5.39], "r²SCAN": [5.386, 5.386, 5.386], "RPBE": [5.479, 5.479, 5.479]}, "volume_per_atom_Å3": {"PBEsol": 13.05, "r²SCAN": 13.02, "RPBE": 13.7}, "bulk_modulus_GPa": {"PBEsol": 160, "r²SCAN": 162, "RPBE": 138}, "elastic_constants_in_PBEsol_GPa": {"C11": 198, "C12": 141, "C44": 81}}, "structure_in_PBEsol": {"point_group_within_0.04_Å": "-43m", "in_words": "One Sn has 4 Ni at 2.46 Å, and lies on a site of Si, which in the perfect crystal has 4 neighbours at a mean 2.33 Å.", "nearest_atoms_Å": ["Sn 0.00 0.00 0.00", "Ni -1.42 -1.42 -1.42", "Ni 1.42 1.42 -1.42", "Ni 1.42 -1.42 1.42", "Ni -1.42 1.42 1.42"]}, "Bader_charges_and_volumes_in_PBEsol": "Sn +0.51 e and 16.8 Å³; the perfect host's Ni -0.98 e and 13.4 Å³; the perfect host's Si +0.49 e and 12.9 Å³", "elastic_dipole_eV": {"PBEsol": [10.8, 10.8, 10.8, 0.0, 0.0, 0.0], "r²SCAN": [11.4, 11.4, 11.4, 0.0, 0.0, 0.0], "RPBE": [10.4, 10.4, 10.4, 0.0, 0.0, 0.0]}, "relaxation_volume_Å3": {"PBEsol": 10.8, "r²SCAN": 11.3, "RPBE": 12.1}, "slopes_of_the_formation_energy": {"meV_per_%_of_biaxial_strain": {"(0 0 1)": {"PBEsol": -62, "r²SCAN": -70, "RPBE": -60}}, "meV_per_%_of_strain_under_uniaxial_stress": {"[1 0 0]": {"PBEsol": -18, "r²SCAN": -21, "RPBE": -18}}}, "agreement_of_the_methods": "Each of the defect's volumes and slopes has 3 methods. Of the 3 that aren't close to zero, they agree on every sign, and their range is a median 14% of the largest size.", "series_in_PBEsol": {"hydrostatic_pressure": {"volume_change_%": [-1.5, 0.0, 1.5], "pressure_GPa": [2.49, 0.0, -2.32], "defect": {"change_in_formation_energy_meV": [165, 0, -159], "mean_distance_from_Sn_to_its_4_nearest_Ni_Å": [2.451, 2.465, 2.478]}}, "biaxial_strain_on_(0 0 1)": {"strain_%": [-2.0, -1.0, 0.0, 1.0, 2.0], "stress_GPa": [-3.0, -1.44, 0.0, 1.37, 2.76], "volume_change_per_unit_strain": 0.57, "defect": {"change_in_formation_energy_meV": [140, 66, 0, -57, -104], "mean_distance_from_Sn_to_its_4_nearest_Ni_Å": [2.455, 2.46, 2.465, 2.47, 2.476]}}, "uniaxial_stress_along_[1 0 0]": {"strain_%": [-1.0, 0.0, 1.0], "stress_GPa": [-0.8, 0.0, 0.81], "volume_change_per_unit_strain": 0.17, "defect": {"change_in_formation_energy_meV": [19, 0, -17], "mean_distance_from_Sn_to_its_4_nearest_Ni_Å": [2.463, 2.465, 2.466]}}}, "run_times": ["PBEsol relaxation, in the DFT code (96 atoms): 28 s on 16 vCPUs (Intel Xeon).", "PBEsol relaxation and search for lower states of the perfect supercell, in the DFT code (96 atoms): 55 s on 16 vCPUs (AMD EPYC).", "PBEsol relaxation and search for lower states, in the DFT code (96 atoms): 245 s on 16 vCPUs (Intel Xeon).", "PBEsol relaxations and searches for lower states under strain of the perfect supercell, in the DFT code, 3 runs (96 atoms): 97 to 246 s each on 16 vCPUs (AMD EPYC).", "PBEsol relaxations and searches for lower states under strain, in the DFT code, 3 runs (96 atoms): 202 to 982 s each on 16 vCPUs (AMD EPYC, Intel Xeon).", "r²SCAN relaxation and search for lower states of the perfect supercell, in the DFT code (96 atoms): 91 s on 16 vCPUs (AMD EPYC).", "r²SCAN relaxation and search for lower states, in the DFT code (96 atoms): 365 s on 16 vCPUs (Intel Xeon).", "RPBE relaxation and search for lower states of the perfect supercell, in the DFT code (96 atoms): 55 s on 16 vCPUs (AMD EPYC).", "RPBE relaxation and search for lower states, in the DFT code (96 atoms): 109 s on 16 vCPUs (AMD EPYC)."]}